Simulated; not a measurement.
{"reaction": "ZrCl4 + HF → ZrFCl3 + HCl", "what": "Exchange of Cl in zirconium tetrachloride with HF, in the gas", "about": "Each species is calculated as one uncharged molecule in vacuum, in its lowest form found, whatever its form in a real solid, liquid or vapour. Molecules are chosen to fill series, and some have never been made.", "series": ["Exchange of Cl in MCl4 with HF, in the gas", "Exchange of X in ZrX4 with HF, in the gas", "Exchange of Cl in ZrCl4 with a co-reactant, in the gas"], "method": {"program": "The DFT code, in Gaussian basis sets, with all electrons and scalar relativity (X2C).", "structures": "Shapes, conformers and spins were searched with the learned potential OrbMol-v2. The lowest few of each spin were then relaxed in PBE0-D3(BJ), which also gave the harmonic vibrations. That used x2c-TZVPPall on C and H, and the energies' basis on other atoms.", "energies": "Single points on those structures, each with a search for lower electronic states, in x2c-TZVPPall (quadruple zeta from K on) with added diffuse functions, and with no counterpoise correction. Open shells are unrestricted, and so is a singlet where that lowers it. Each species has the spin that is lowest in ωB97M-V, which is the main method. ωB97M(2) is a double hybrid.", "CCSD(T)": "On restricted Hartree–Fock orbitals, in x2c-TZVPPall, plus MP2's change on going to x2c-QZVPPall with added diffuse functions. Hf to Hg instead have cc-pwCVTZ-PP and cc-pwCVQZ-PP, with core potentials. The valence is correlated, with any shells just under it, and the rest is frozen. It isn't extrapolated to a complete basis.", "thermal_terms": "An ideal gas at 1 bar, of rigid rotors with PBE0-D3(BJ)'s unscaled harmonic vibrations. The entropy of modes under about 100 cm⁻¹ is damped by Grimme's formula. Only one conformer counts, so entropies and free energies of floppy molecules are rough. All the methods share these terms, and the spin–orbit shift.", "charges_and_bond_orders": "Intrinsic charges and spin populations come from the DFT code's own form of intrinsic atomic orbitals, and bond orders are Wiberg–Mayer indices in similar orbitals.", "spin_orbit_coupling": "Its shift is that of self-consistent two-component PBE0, in a triple-zeta basis with spin–orbit core potentials on heavy atoms. A light degenerate radical has its first-order lowering instead, and a free F, Cl or Br atom has its hydride's shift plus that lowering (an atom's from the DFT code's built-in PBE atom)."}, "check_against_measurements": "This reaction counts as unchecked, as the check had too few cases like it. On 30 measured exchange enthalpies (nearly all the mean, per ligand, of replacing all of a centre's halides, methyls or hydrides with HF or water), ωB97M-V is off by a mean of 5 kJ/mol (11%), and passes the marks that were set beforehand.", "check_of_the_search": "Of 139 random reactions that were searched again, with 2.5 times the effort and other random starts, 0 of 263 species and 2 of 32 saddles came out over 4 kJ/mol lower. The largest fall in a barrier was 41 kJ/mol (13%). The reaction enthalpies moved by a mean of 0.1 kJ/mol (0.04%). That leaves out 1 whose repeat hadn't ended.", "products_less_reactants": {"enthalpy_at_298_K_kJ_per_mol": {"ωB97M-V": -26.0, "PBE0-D3(BJ)": -18.1, "r²SCAN-D4": -24.7, "ωB97M(2)": -23.4, "CCSD(T)": -18.1}, "agreement": "The 5 values agree on its sign. They span 8 kJ/mol, or 30% of ωB97M-V's.", "its_parts_kJ_per_mol": {"ωB97M-V electronic energy": -20.4, "spin–orbit shift": 0.0, "PBE0-D3(BJ) zero-point energy": -4.7, "heating to 298 K": -0.9}, "PBE0-D3(BJ)_entropy_at_298_K_J_per_mol_K": 15, "ωB97M-V_Gibbs_energy_at_1_bar_kJ_per_mol": {"298 K": -30, "500 K": -34, "700 K": -38}, "D3(BJ)_dispersion's_part_of_PBE0's_value_kJ_per_mol": 4.1}, "barrier": {"path": "One step, in the reactant's spin, in which one molecule of the co-reactant binds to the centre, and passes a hydrogen to the leaving ligand's donor atom. No other mechanism was searched, and one may be faster. Any complex of the two reactants isn't calculated here. Where a Lewis acid meets a base such as NH3 or H2O, the barrier from their complex can be higher by 100 kJ/mol or more.", "search": "It's the lowest found in 16 tries with the learned potential OrbMol-v2, refined in PBE0-D3(BJ). It was followed downhill to both sides in PBE0-D3(BJ) too.", "check_against_measurements": "This kind of step is unchecked, as the check had no such case. A check on 9 measured activation energies (of β-hydride elimination from alkyls of B, Al and Ga, and of the decay of SiH4, Si2H6 and GeH4) missed its marks, as only 5 gave a saddle in PBE0. With ωB97M-V added for such saddles, 9 of the same cases give one, and ωB97M-V is off by a mean of 10 kJ/mol (6.3%), and most on Si2H6, whose saddle lies under its products. Its changes between like molecules are 83% off, and too few are clear for a verdict.", "notes": ["The saddle lies below the separate reactants, which first bind to each other."], "from_the_separate_reactants_to_the_saddle_without_tunnelling": {"enthalpy_at_298_K_kJ_per_mol": {"ωB97M-V": -2.3, "PBE0-D3(BJ)": -2.7, "r²SCAN-D4": -14.2, "ωB97M(2)": 1.6, "CCSD(T)": 5.5}, "agreement": "The 5 values disagree on its sign. They span 20 kJ/mol.", "its_parts_kJ_per_mol": {"ωB97M-V electronic energy": 6.9, "spin–orbit shift": 0.1, "PBE0-D3(BJ) zero-point energy": -4.1, "heating to 298 K": -5.2}, "PBE0-D3(BJ)_entropy_at_298_K_J_per_mol_K": -127, "ωB97M-V_Gibbs_energy_at_1_bar_kJ_per_mol": {"298 K": 36, "500 K": 62, "700 K": 89}, "D3(BJ)_dispersion's_part_of_PBE0's_value_kJ_per_mol": -5.4}, "saddle_in_PBE0-D3(BJ)": {"imaginary_wavenumber_cm⁻¹": 467, "breaking": [{"bond": "F–H", "length_Å": 1.205, "order": 0.31}, {"bond": "Zr–Cl", "length_Å": 2.661, "order": 0.4}], "forming": [{"bond": "Cl–H", "length_Å": 1.496, "order": 0.54}, {"bond": "Zr–F", "length_Å": 2.089, "order": 0.44}], "moving_hydrogen's_intrinsic_charge_e": 0.34, "centre's_intrinsic_charge_e": 1.37, "atoms_Å": "Zr 0.000 0.000 0.000; Cl 1.301 -1.897 0.229; Cl -0.626 -0.105 -2.234; Cl 1.121 1.175 2.109; Cl -2.022 -0.274 1.086; F 0.822 1.886 -0.362; H 1.133 1.903 0.802"}}, "rates": {"method": "Transition-state theory for this one path, with no tunnelling or recrossing, for a free precursor molecule in 100 Pa of the co-reactant. It's capped where the step or its reverse would outrun the collisions of hard spheres 5 Å across. Where the two bind by over about 90 kJ/mol, most of the precursor can be held as their complex, and reacts more slowly than this. It's the forward rate alone, in the high-pressure limit, so a small molecule at a reactor's pressure can be far slower, and a surface far faster. The rates aren't checked against measurements, and an error of 10 kJ/mol changes one 8-fold at 300 °C. The methods share their entropies, whose error can be tenfold too, and isn't in the spread.", "200 °C": {"log10_of_the_rate_per_s": {"ωB97M-V": 3.5, "PBE0-D3(BJ)": 3.6, "r²SCAN-D4": 4.8, "ωB97M(2)": 3.1, "CCSD(T)": 2.7}, "spread_across_methods_in_powers_of_ten": 2.2, "in_ωB97M-V": {"set_by": "the saddle", "ΔH_kJ_per_mol": -3, "log10_of_the_prefactor_of_exp(−ΔH/RT)_per_s": 3.2}}, "300 °C": {"log10_of_the_rate_per_s": {"ωB97M-V": 3.5, "PBE0-D3(BJ)": 3.6, "r²SCAN-D4": 4.6, "ωB97M(2)": 3.2, "CCSD(T)": 2.8}, "spread_across_methods_in_powers_of_ten": 1.8, "in_ωB97M-V": {"set_by": "the saddle", "ΔH_kJ_per_mol": -3, "log10_of_the_prefactor_of_exp(−ΔH/RT)_per_s": 3.3}}, "400 °C": {"log10_of_the_rate_per_s": {"ωB97M-V": 3.5, "PBE0-D3(BJ)": 3.6, "r²SCAN-D4": 4.5, "ωB97M(2)": 3.2, "CCSD(T)": 2.9}, "spread_across_methods_in_powers_of_ten": 1.5, "in_ωB97M-V": {"set_by": "the saddle", "ΔH_kJ_per_mol": -3, "log10_of_the_prefactor_of_exp(−ΔH/RT)_per_s": 3.3}}}, "species": [{"species": "ZrCl4", "name": "zirconium tetrachloride", "formula": "Cl4Zr", "spin": "singlet", "starts_relaxed": {"by the learned potential": 16, "by DFT, until clearly higher": 3}, "in_PBE0-D3(BJ)": {"bonds_to_the_centre": [{"ligand": "Cl", "count": 4, "distances_Å": {"Zr–Cl": 2.316}, "bond_order": 1.06, "relaxed_force_constant_N_per_m": 249, "ligand's_intrinsic_charge_e": -0.32}], "angles_degrees": {"Cl–Zr–Cl": [109, 110]}, "centre's_charge_e": {"intrinsic": 1.26, "Bader": 2.37}, "dipole_moment_D": 0.0, "highest_filled_level_eV": -9.71, "orbital_gap_eV": 7.02, "zero_point_energy_kJ_per_mol": 13.0, "entropy_at_298_K_J_per_mol_K": 363, "strongest_harmonic_infrared_bands_[cm⁻¹,km/mol]": [[105, 8], [427, 352]], "atoms_Å": "Zr 0.000 0.000 0.000; Cl 0.553 -2.246 0.125; Cl 0.096 0.698 -2.206; Cl 1.498 1.234 1.263; Cl -2.144 0.314 0.816"}}, {"species": "HF", "name": "hydrogen fluoride", "formula": "HF", "smiles": "F", "spin": "singlet"}, {"species": "ZrFCl3", "name": "trichlorofluorozirconium", "formula": "Cl3FZr", "spin": "singlet", "starts_relaxed": {"by the learned potential": 16, "by DFT, until clearly higher": 3}, "in_PBE0-D3(BJ)": {"bonds_to_the_centre": [{"ligand": "F", "count": 1, "distances_Å": {"Zr–F": 1.873}, "bond_order": 0.9, "relaxed_force_constant_N_per_m": 425, "ligand's_intrinsic_charge_e": -0.45}, {"ligand": "Cl", "count": 3, "distances_Å": {"Zr–Cl": 2.323}, "bond_order": 1.04, "relaxed_force_constant_N_per_m": 248, "ligand's_intrinsic_charge_e": -0.34}], "angles_degrees": {"Cl–Zr–Cl": [110], "Cl–Zr–F": [109]}, "centre's_charge_e": {"intrinsic": 1.46, "Bader": 2.48}, "dipole_moment_D": 0.0, "highest_filled_level_eV": -9.69, "orbital_gap_eV": 7.22, "zero_point_energy_kJ_per_mol": 15.1, "entropy_at_298_K_J_per_mol_K": 365, "strongest_harmonic_infrared_bands_[cm⁻¹,km/mol]": [[107, 5], [144, 10], [389, 13], [427, 261], [688, 147]], "atoms_Å": "Zr 0.000 0.000 0.000; F 0.447 -1.816 0.102; Cl 0.100 0.685 -2.217; Cl 1.509 1.228 1.271; Cl -2.152 0.305 0.821"}}, {"species": "HCl", "name": "hydrogen chloride", "formula": "HCl", "smiles": "Cl", "spin": "singlet"}], "run_times": ["search over shapes, conformers and spins, with the learned potential OrbMol-v2, 4 runs (2 to 5 atoms): 9 to 19 s each on 4 vCPUs (AMD EPYC).", "PBE0-D3(BJ) relaxations and vibrations, in the DFT code, 4 runs (2 to 5 atoms): 4 to 208 s each on 4 vCPUs (AMD EPYC).", "single points in four functionals, with PBE0's charges and bond orders, in the DFT code, 5 runs (2 to 7 atoms): 8 to 83 s each on 4 vCPUs (AMD EPYC).", "PBE0 single points without and with spin–orbit coupling, in the DFT code, 5 runs (2 to 7 atoms): 3 to 8 s each on 4 vCPUs (AMD EPYC).", "CCSD(T) in a triple-zeta basis, and MP2 in a quadruple-zeta one, in the DFT code, 2 runs (5 atoms): 23 to 30 s each on 8 vCPUs (AMD EPYC).", "CCSD(T) in a triple-zeta basis, and MP2 in a quadruple-zeta one, in the DFT code, 2 runs (2 atoms): 3 s each on 4 vCPUs (AMD EPYC).", "search for the saddle point, with the learned potential OrbMol-v2 (7 atoms): 69 s on 4 vCPUs (AMD EPYC).", "PBE0-D3(BJ) saddle search and vibrations, in the DFT code (7 atoms): 348 s on 4 vCPUs (AMD EPYC).", "CCSD(T) in a triple-zeta basis, and MP2 in a quadruple-zeta one, in the DFT code (7 atoms): 38 s on 16 vCPUs (AMD EPYC)."]}